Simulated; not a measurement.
{"material": "amorphous SiO₂/largely crystalline HfO₂ with an oxide layer of 50% Ag and 50% Sr, at 10.9×10¹⁴ cations/cm²", "family": "thinner and thicker dipole layers between amorphous silica and largely crystalline hafnia", "design": {"dopant": "Ag", "codopant": "Sr", "share": 50, "cations": 12}, "added_cations_1e14_per_cm2": {"Ag": 5.44, "Sr": 5.44}, "method": "Learned potentials made this structure. NEP89 quenched the two films, and PET-MAD relaxed them, and then, with every mass set to 25 u, melted the middle of the stack at 5000 K, held it at 3200 K for 4.5 ps, cooled it to 1400 K in 9 ps and then to 100 K, and relaxed it. r²SCAN at 500 eV (PAW, Γ point, dipole correction) then relaxed it for up to 12 steps, towards 0.12 eV/Å. Atoms tagged 0 stayed where the potentials put them, and those tagged 2 moved as one body. The undoped stacks' and crystalline oxides' values were calculated beforehand in the DFT code, with the same PAW files. A threshold shift is the vacuum step of a blank, which is the same stack with a layer of HfO₂, less this stack's. The blank's layer has as many cations as this one. What HSE06 adds to the blank is taken from a blank with eight. No cell was tested for whether bonds still join the silica to the hafnia.", "check_against_measurements": "At this dose the method failed its check. With La, Al and Y, mean shifts from the blank were 0.37 V off, where predicting no shift gives 0.29, though the three came out in the measured order. From the stack with no layer, which wasn't the check's zero, they were 0.20 V off. The measured values were interpolated or scaled from other doses, and the other elements and quantities are unchecked at this one. No measured shift was compared for Ag. Measured with Sr alone, in other stacks: the most negative of five caps of unknown dose (Kirsch et al., Applied Physics Letters, 2008), whose shifts were 0.25 to 0.6 V in size (Sivasubramani et al., VLSI Symposium 2007).", "limits": "There is no silicon channel, gate metal or fixed charge, and the layer was put at the interface by hand. The potentials have no explicit long-range electrostatics. PET-MAD's energies favour large dipoles more than r²SCAN's do, so it probably exaggerates differences between layers. The slab's free faces can set its gap. The melt's height is fixed by an assumed volume for each oxide, which the added thickness mostly repeats.", "note": "This is one small glass. Its step scatters from glass to glass by 0.6 to 1.2 V, depending on the layer, so only the mean of many is a prediction. A state's shares are as the DFT code divides it among the atoms, and another division would give other shares.", "zero_of_the_shifts": "The blank only adds HfO₂ to HfO₂, which should shift nothing, yet its vacuum step lies 0.41 ± 0.05 V from that of the stack with no layer, for an unknown cause. So the zero of these shifts is unsure by about that much, and those from the blank were mostly more negative than the measured ones.", "threshold_shift_of_all_cells_V": {"mean": -1.502, "standard_error": 0.084, "cells": 121, "mean_from_the_stack_with_no_layer": -1.075}, "r2SCAN": {"vacuum_step_hafnia_less_silica_eV": -0.717, "slab_gap_eV": 2.154, "highest_filled_state_shares": {"Si": 0.01, "O": 0.48, "Hf": 0.02, "Ag": 0.49, "Sr": 0.0}, "lowest_empty_state_shares": {"Si": 0.01, "O": 0.38, "Hf": 0.04, "Ag": 0.55, "Sr": 0.03}, "threshold_shift_V": -0.971, "largest_force_left_eV_per_angstrom": 0.106, "dopants": {"Ag": {"effective_coordination_number": 2.88, "oxygen_bond_angstrom": 2.255, "share_of_its_oxygens_on_Si": 0.42, "share_of_its_oxygens_on_Hf": 0.67}, "Sr": {"effective_coordination_number": 5.35, "oxygen_bond_angstrom": 2.536, "share_of_its_oxygens_on_Si": 0.36, "share_of_its_oxygens_on_Hf": 0.71}}, "Si_O_Si_bridges": 44, "oxygens_on_one_Si": 9, "O_O_bonds": 0}, "structure_from_the_learned_potentials": {"cell_angstrom": [10.5, 10.5, 30.0], "elements": "Si O Si O O O O O O Si O O O O Si Si O Si O Si O O O O Si O Si Si O O Si O O Si Si Si O O O Si O Si O O O Si Si Si Si O O O O O O O O O O O Si Si O O Si O O Si O O O O Hf O O O O O O O O O O O Hf Hf Hf O Hf O O O O O Hf Hf O O Hf O Hf O O O Hf O O O O Hf Hf O O Hf O O O O Hf Hf O O Hf Hf O O Hf O O Hf O O O Hf Hf O O O Hf O Hf O Hf O Ag Sr Ag O Sr O Sr O Ag O O Ag O Sr Sr Ag Ag Sr O O O", "tags": "111010101100101011100001100001100000100110101101111001101110001000011100111121222112111212221112212122221211222122212111211211122111122112212222111111111111111111111", "positions_angstrom": [[4.157, 10.017, 11.65], [10.273, 0.811, 10.254], [2.714, 7.801, 13.108], [9.895, 1.526, 6.298], [7.756, 5.235, 12.434], [2.95, 8.216, 5.576], [2.798, 0.441, 11.368], [3.954, 6.67, 9.001], [5.819, 3.384, 12.57], [6.082, 1.018, 17.49], [7.539, 0.433, 5.53], [5.524, 9.154, 5.501], [1.598, 7.557, 11.932], [8.316, 4.594, 7.942], [6.809, 8.743, 10.8], [4.426, 3.384, 8.824], [1.588, 2.548, 10.68], [7.251, 4.485, 9.146], [5.635, 10.457, 18.694], [0.412, 2.685, 6.841], [1.203, 8.597, 7.487], [1.874, 0.763, 8.465], [1.94, 2.366, 6.425], [7.584, 5.887, 9.916], [8.329, 6.27, 11.285], [10.326, 4.081, 6.276], [7.068, 9.426, 5.971], [8.041, 10.284, 8.571], [0.317, 2.795, 8.47], [6.067, 7.981, 9.61], [2.006, 1.688, 11.99], [9.375, 7.399, 7.522], [2.1, 6.208, 7.07], [9.219, 7.242, 5.904], [4.06, 9.236, 6.231], [2.875, 1.327, 7.276], [7.33, 8.171, 20.367], [3.12, 4.274, 8.496], [8.546, 5.795, 5.579], [7.396, 3.634, 12.071], [5.778, 9.177, 11.945], [1.636, 7.568, 6.298], [7.904, 7.814, 11.6], [5.764, 4.244, 8.471], [7.452, 3.444, 10.429], [4.684, 2.442, 11.853], [8.265, 1.59, 6.407], [4.516, 8.165, 9.178], [0.715, 6.95, 10.719], [4.508, 2.998, 10.373], [7.623, 10.021, 10.139], [0.289, 7.352, 5.371], [3.415, 0.221, 6.232], [9.943, 6.136, 11.367], [3.856, 9.057, 10.336], [9.588, 9.929, 8.235], [8.311, 2.71, 12.956], [5.129, 0.902, 11.924], [0.954, 1.277, 13.109], [7.849, 1.303, 7.985], [10.303, 8.498, 8.285], [2.657, 5.803, 8.545], [1.542, 5.994, 9.721], [7.112, 9.356, 7.603], [8.732, 4.411, 6.398], [4.313, 8.902, 7.782], [8.168, 8.371, 5.37], [0.862, 1.645, 9.481], [2.01, 7.989, 14.546], [0.028, 8.124, 9.843], [4.19, 2.051, 7.921], [7.878, 3.098, 5.905], [6.264, 6.692, 16.994], [0.03, 6.98, 16.178], [0.926, 5.857, 20.959], [4.486, 7.298, 16.339], [0.705, 4.125, 24.629], [2.462, 0.632, 18.858], [4.207, 4.126, 24.629], [0.706, 9.374, 24.63], [9.458, 1.716, 22.62], [0.724, 3.039, 20.328], [8.435, 5.813, 17.5], [7.707, 9.373, 24.629], [9.021, 8.174, 16.572], [9.478, 1.258, 16.728], [7.733, 9.666, 19.234], [4.208, 9.374, 24.63], [2.556, 6.79, 20.428], [5.957, 9.691, 22.81], [5.955, 1.718, 22.62], [9.458, 9.691, 22.809], [2.044, 8.744, 20.079], [9.577, 9.956, 15.746], [2.059, 7.153, 16.484], [2.456, 8.224, 24.2], [4.203, 6.934, 24.567], [6.065, 5.583, 18.697], [9.458, 2.974, 24.202], [3.725, 2.982, 19.73], [4.207, 5.559, 23.099], [7.709, 4.124, 24.63], [7.709, 6.932, 24.57], [4.208, 1.684, 24.577], [0.831, 9.827, 18.934], [2.456, 4.443, 22.811], [4.037, 0.463, 21.02], [6.436, 4.793, 16.059], [9.458, 4.438, 22.807], [5.957, 2.974, 24.203], [9.458, 8.223, 24.201], [6.081, 2.546, 18.046], [0.707, 6.932, 24.574], [4.208, 0.312, 23.104], [2.451, 6.97, 22.616], [4.214, 5.652, 21.005], [0.708, 1.683, 24.575], [0.646, 0.456, 20.886], [7.554, 4.039, 17.805], [3.904, 9.78, 19.536], [2.459, 1.721, 22.622], [3.909, 6.743, 13.084], [9.575, 1.94, 20.454], [2.457, 2.976, 24.204], [1.676, 9.071, 17.256], [7.621, 0.507, 17.39], [2.314, 1.914, 20.542], [5.958, 4.441, 22.812], [5.958, 6.967, 22.618], [5.994, 6.671, 20.494], [7.942, 0.556, 20.721], [4.48, 7.94, 19.849], [7.465, 5.427, 21.034], [7.708, 0.309, 23.102], [0.706, 5.561, 23.1], [9.913, 0.906, 18.651], [2.173, 6.486, 18.417], [7.707, 1.682, 24.572], [0.708, 0.311, 23.103], [9.56, 8.752, 18.636], [7.709, 5.558, 23.1], [9.46, 6.966, 22.618], [5.957, 8.224, 24.2], [2.458, 9.695, 22.813], [3.226, 4.738, 13.283], [5.586, 8.154, 14.159], [2.816, 4.486, 18.621], [3.268, 2.616, 12.693], [9.256, 0.656, 12.211], [8.636, 3.05, 16.39], [8.841, 5.163, 14.988], [5.164, 0.898, 16.162], [5.972, 2.602, 14.892], [8.41, 3.298, 19.475], [7.19, 8.35, 17.655], [4.288, 4.647, 15.935], [3.512, 9.281, 13.03], [9.381, 6.339, 19.939], [1.722, 10.378, 15.008], [1.517, 3.512, 15.991], [3.506, 2.16, 17.279], [5.962, 3.094, 20.585], [0.85, 1.651, 16.303], [7.613, 7.334, 15.332], [2.292, 5.309, 15.599]]}, "structure_after_r2SCAN": {"cell_angstrom": [10.5, 10.5, 30.0], "elements": "Si O Si O O O O O O Si O O O O Si Si O Si O Si O O O O Si O Si Si O O Si O O Si Si Si O O O Si O Si O O O Si Si Si Si O O O O O O O O O O O Si Si O O Si O O Si O O O O Hf O O O O O O O O O O O Hf Hf Hf O Hf O O O O O Hf Hf O O Hf O Hf O O O Hf O O O O Hf Hf O O Hf O O O O Hf Hf O O Hf Hf O O Hf O O Hf O O O Hf Hf O O O Hf O Hf O Hf O Ag Sr Ag O Sr O Sr O Ag O O Ag O Sr Sr Ag Ag Sr O O O", "tags": "111010101100101011100001100001100000100110101101111001101110001000011100111121222112111212221112212122221211222122212111211211122111122112212222111111111111111111111", "positions_angstrom": [[4.173, 9.961, 11.656], [10.27, 0.798, 10.24], [2.817, 7.643, 12.936], [9.895, 1.526, 6.298], [7.77, 5.134, 12.382], [2.95, 8.216, 5.576], [2.796, 0.371, 11.392], [3.954, 6.67, 9.001], [5.851, 3.287, 12.533], [5.919, 0.281, 17.124], [7.539, 0.433, 5.53], [5.524, 9.154, 5.501], [1.637, 7.514, 11.816], [8.316, 4.594, 7.942], [6.814, 8.71, 10.814], [4.426, 3.384, 8.824], [1.599, 2.499, 10.701], [7.249, 4.467, 9.134], [5.437, 9.781, 18.357], [0.412, 2.685, 6.841], [1.203, 8.597, 7.487], [1.874, 0.763, 8.465], [1.94, 2.366, 6.425], [7.561, 5.859, 9.916], [8.317, 6.223, 11.284], [10.326, 4.081, 6.276], [7.068, 9.426, 5.971], [8.041, 10.284, 8.571], [0.317, 2.795, 8.47], [6.084, 7.964, 9.603], [2.015, 1.624, 12.007], [9.375, 7.399, 7.522], [2.1, 6.208, 7.07], [9.219, 7.242, 5.904], [4.06, 9.236, 6.231], [2.875, 1.327, 7.276], [7.158, 7.458, 20.014], [3.12, 4.274, 8.496], [8.546, 5.795, 5.579], [7.402, 3.553, 12.001], [5.786, 9.133, 11.968], [1.636, 7.568, 6.298], [7.914, 7.772, 11.591], [5.764, 4.244, 8.471], [7.453, 3.381, 10.368], [4.682, 2.394, 11.827], [8.265, 1.59, 6.407], [4.537, 8.152, 9.169], [0.687, 6.903, 10.67], [4.49, 2.979, 10.365], [7.623, 9.993, 10.138], [0.289, 7.352, 5.371], [3.415, 0.221, 6.232], [9.935, 6.092, 11.34], [3.877, 9.042, 10.322], [9.588, 9.929, 8.235], [8.357, 2.644, 12.872], [5.133, 0.853, 11.882], [0.962, 1.195, 13.123], [7.849, 1.303, 7.985], [10.303, 8.498, 8.285], [2.657, 5.803, 8.545], [1.498, 5.949, 9.668], [7.112, 9.356, 7.603], [8.732, 4.411, 6.398], [4.313, 8.902, 7.782], [8.168, 8.371, 5.37], [0.862, 1.641, 9.482], [2.103, 7.604, 14.382], [0.004, 8.104, 9.835], [4.19, 2.051, 7.921], [7.878, 3.098, 5.905], [6.144, 6.054, 16.652], [-0.065, 6.423, 15.843], [0.758, 5.164, 20.635], [4.362, 6.717, 16.101], [0.526, 3.394, 24.323], [2.282, -0.008, 18.555], [4.027, 3.394, 24.323], [0.527, 8.643, 24.324], [9.279, 0.984, 22.314], [0.52, 2.335, 20.043], [8.313, 5.128, 17.238], [7.527, 8.642, 24.323], [8.91, 7.591, 16.252], [9.318, 0.661, 16.49], [7.559, 8.987, 18.93], [4.028, 8.642, 24.323], [2.386, 6.115, 20.145], [5.778, 8.96, 22.504], [5.776, 0.987, 22.314], [9.278, 8.959, 22.503], [1.863, 8.067, 19.795], [9.437, 9.401, 15.452], [1.971, 6.577, 16.201], [2.276, 7.492, 23.894], [4.024, 6.202, 24.261], [5.903, 4.929, 18.355], [9.278, 2.243, 23.896], [3.536, 2.317, 19.461], [4.028, 4.827, 22.793], [7.529, 3.393, 24.324], [7.53, 6.201, 24.264], [4.029, 0.953, 24.27], [0.662, 9.168, 18.676], [2.277, 3.712, 22.505], [3.86, -0.243, 20.704], [6.286, 4.143, 15.761], [9.278, 3.707, 22.501], [5.778, 2.242, 23.897], [9.278, 7.492, 23.895], [5.814, 1.845, 17.586], [0.527, 6.201, 24.268], [4.029, -0.42, 22.798], [2.272, 6.238, 22.31], [4.036, 4.948, 20.691], [0.528, 0.952, 24.269], [0.472, -0.246, 20.585], [7.359, 3.405, 17.523], [3.709, 9.089, 19.218], [2.279, 0.99, 22.315], [4.084, 6.693, 12.783], [9.379, 1.242, 20.171], [2.277, 2.244, 23.898], [1.593, 8.468, 17.01], [7.48, -0.144, 17.124], [2.127, 1.238, 20.257], [5.779, 3.71, 22.505], [5.778, 6.235, 22.312], [5.806, 5.958, 20.19], [7.745, -0.16, 20.443], [4.31, 7.279, 19.606], [7.286, 4.717, 20.711], [7.529, -0.423, 22.796], [0.527, 4.829, 22.794], [9.719, 0.207, 18.394], [2.07, 5.86, 18.106], [7.528, 0.951, 24.266], [0.529, -0.42, 22.797], [9.402, 8.085, 18.323], [7.53, 4.826, 22.794], [9.281, 6.235, 22.312], [5.777, 7.492, 23.893], [2.279, 8.964, 22.506], [3.284, 4.752, 13.042], [5.548, 8.205, 14.291], [2.739, 3.872, 18.318], [3.284, 2.549, 12.688], [9.29, 0.539, 12.202], [8.445, 2.408, 16.11], [8.87, 4.544, 14.771], [5.129, 0.01, 15.729], [5.884, 2.004, 14.726], [8.138, 2.508, 19.158], [7.03, 7.736, 17.305], [4.137, 4.042, 15.661], [3.498, 9.184, 13.012], [9.202, 5.753, 19.686], [1.765, 9.965, 14.897], [1.42, 2.94, 15.715], [3.399, 1.569, 17.055], [5.783, 2.311, 20.28], [0.686, 1.127, 16.164], [7.516, 6.728, 15.058], [2.158, 4.746, 15.231]]}, "run_times": ["melt and quench of 2 cells with the learned potential PET-MAD, 64 runs (165 atoms): 2,866 to 7,043 s each on 4 vCPUs (AMD EPYC, Intel Xeon).", "r²SCAN relaxation, 124 runs (165 atoms): 115 to 1,288 s each on 16 vCPUs (AMD EPYC, Intel Xeon).", "HSE06 single point, 4 runs (165 atoms): 513 to 999 s each on 16 vCPUs (AMD EPYC, Intel Xeon)."]}